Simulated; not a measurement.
{"formula": "La2Nb2N5", "space_group": "C2/m", "property": "Bader charges", "method": {"name": "r²SCAN, with Bader's analysis of the density", "program": "our DFT code", "known_error": "In our tests on over 100 crystals, our DFT code's and VASP's mean charges of an element differed by 0.01 e in the median, and by about 0.3 e at most, in perchlorates, where our DFT code's match a calculation with all the electrons."}, "notes": ["Sites are numbered by element in the order of the structure's list, and are given only where an element's atoms differ by 0.05 e or more.", "A Bader charge is not an oxidation state: in a salt it's usually smaller, and in an alloy it also counts how the atoms share the space.", "Our own script averages the atoms' charges, and gives any maximum of the density on a bond between two like atoms of a non-metal or metalloid to those atoms.", "Electrons between the atoms, as in an electride, count as an atom's unless the density has a maximum there."], "values": {"mean_charges_e": {"La": 1.9, "Nb": 2.18, "N": -1.63}, "charges_of_unlike_sites_e": {"N1": -1.68, "N2": -1.57, "N3": -1.68}, "mean_basin_volumes_Å3": {"La": 19.1, "Nb": 11.4, "N": 14.2}}, "structure": {"cell": {"a": 11.449, "b": 4.271, "c": 5.783, "beta": 111.31}, "sites": [["La", "4i", 0.3954, 0, 0.6696], ["Nb", "4i", 0.1564, 0, 0.8875], ["N", "2a", 0, 0, 0], ["N", "4i", 0.1615, 0, 0.5656], ["N", "4i", 0.3473, 0, 0.0899]], "relaxed_in": "r²SCAN", "starting_structure": "a calculated one from the Alexandria database"}, "ground_state": {"method": "r²SCAN", "program": "our DFT code", "energy_above_hull_meV_per_atom": 40, "magnetic_order": "none"}, "run_times": {"this_property": ["Our DFT code, r²SCAN single point with Bader charges (9 atoms, 720 k-points): 10 s on 16 vCPUs (AMD EPYC)."]}}